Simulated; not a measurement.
{"reaction": "WOCl4(OMe2) → WOCl4 + Me2O", "what": "Loss of OMe2 from tetrachloro(dimethyl ether)oxotungsten as a neutral molecule, in the gas", "ligands": {"OMe2": "dimethyl ether"}, "about": "Each species is calculated as one uncharged molecule in vacuum, in its lowest form found, whatever its form in a real solid, liquid or vapour. Molecules are chosen to fill series, and some have never been made.", "series": ["Loss of L from WOCl4L as a neutral molecule, in the gas"], "method": {"program": "The DFT code, in Gaussian basis sets, with all electrons and scalar relativity (X2C).", "structures": "Shapes, conformers and spins were searched with the learned potential OrbMol-v2. The lowest few of each spin were then relaxed in PBE0-D3(BJ), which also gave the harmonic vibrations. That used x2c-TZVPPall on C and H, and the energies' basis on other atoms.", "energies": "Single points on those structures, each with a search for lower electronic states, in x2c-TZVPPall (quadruple zeta from K on) with added diffuse functions, and with no counterpoise correction. Open shells are unrestricted, and so is a singlet where that lowers it. Each species has the spin that is lowest in ωB97M-V, which is the main method. ωB97M(2) is a double hybrid.", "CCSD(T)": "On restricted Hartree–Fock orbitals, in x2c-TZVPPall, plus MP2's change on going to x2c-QZVPPall with added diffuse functions. Hf to Hg instead have cc-pwCVTZ-PP and cc-pwCVQZ-PP, with core potentials. The valence is correlated, with any shells just under it, and the rest is frozen. It isn't extrapolated to a complete basis.", "thermal_terms": "An ideal gas at 1 bar, of rigid rotors with PBE0-D3(BJ)'s unscaled harmonic vibrations. The entropy of modes under about 100 cm⁻¹ is damped by Grimme's formula. Only one conformer counts, so entropies and free energies of floppy molecules are rough. All the methods share these terms, and the spin–orbit shift.", "charges_and_bond_orders": "Intrinsic charges and spin populations come from the DFT code's own form of intrinsic atomic orbitals, and bond orders are Wiberg–Mayer indices in similar orbitals.", "spin_orbit_coupling": "Its shift is that of self-consistent two-component PBE0, in a triple-zeta basis with spin–orbit core potentials on heavy atoms. A light degenerate radical has its first-order lowering instead, and a free F, Cl or Br atom has its hydride's shift plus that lowering (an atom's from the DFT code's built-in PBE atom)."}, "check_against_measurements": "On 25 measured binding enthalpies of neutral ligands (mostly CO on transition metals, and amines and ethers on group 13), ωB97M-V is off by a mean of 13 kJ/mol (12%), and misses the marks that were set beforehand. Its changes between like molecules are 52% off, and 23 of the 27 clear ones have the right sign. The other methods' mean errors are PBE0-D3(BJ) 14% (a miss), r²SCAN-D4 17% (a miss), ωB97M(2) 27% (a miss), CCSD(T) 9.9% on 18. CCSD(T)'s leaves out 2 cases with a free Cu atom or opposed spins, withheld by a rule made after this check showed that such values can be far off.", "check_of_the_search": "Of 139 random reactions that were searched again, with 2.5 times the effort and other random starts, 0 of 263 species and 2 of 32 saddles came out over 4 kJ/mol lower. The largest fall in a barrier was 41 kJ/mol (13%). The reaction enthalpies moved by a mean of 0.1 kJ/mol (0.04%). That leaves out 1 whose repeat hadn't ended.", "products_less_reactants": {"enthalpy_at_298_K_kJ_per_mol": {"ωB97M-V": 70.2, "PBE0-D3(BJ)": 59.5, "r²SCAN-D4": 61.1, "ωB97M(2)": 75.0, "CCSD(T)": 73.0}, "agreement": "The 5 values agree on its sign. They span 15 kJ/mol, or 22% of ωB97M-V's.", "its_parts_kJ_per_mol": {"ωB97M-V electronic energy": 78.2, "spin–orbit shift": -0.6, "PBE0-D3(BJ) zero-point energy": -7.0, "heating to 298 K": -0.4}, "PBE0-D3(BJ)_entropy_at_298_K_J_per_mol_K": 156, "ωB97M-V_Gibbs_energy_at_1_bar_kJ_per_mol": {"298 K": 24, "500 K": -9, "700 K": -40}, "D3(BJ)_dispersion's_part_of_PBE0's_value_kJ_per_mol": 22.3}, "the_broken_bond_in_PBE0-D3(BJ)": {"ligand": "OMe2", "distances_Å": {"W–O": 2.441}, "bond_order": 0.17, "relaxed_force_constant_N_per_m": 44, "ligand's_intrinsic_charge_e": 0.1, "ligand's_Bader_charge_e": 0.04, "electronic_energy_to_part_the_unrelaxed_fragments_kJ_per_mol": 89, "their_relaxation_afterwards_kJ_per_mol": {"the rest": -18, "the ligand": -3}}, "ceilings_on_the_rate": {"method": "A rough ceiling, as no path was searched: the equilibrium constant, times the rate at which the two products would rejoin if every collision of hard spheres 5 Å across did so, and at most kT/h. A barrier to rejoining, a change of spin or the need to line up makes the real rate lower, perhaps by powers of ten. It's the forward rate alone, in the high-pressure limit, so a small molecule at a reactor's pressure can be far slower, and a surface far faster. The rates aren't checked against measurements, and an error of 10 kJ/mol changes one 8-fold at 300 °C. The methods share their entropies, whose error can be tenfold too, and isn't in the spread.", "200 °C": {"log10_of_the_rate_per_s": {"ωB97M-V": 10.3, "PBE0-D3(BJ)": 11.4, "r²SCAN-D4": 11.3, "ωB97M(2)": 9.7, "CCSD(T)": 10.0}, "spread_across_methods_in_powers_of_ten": 1.7, "in_ωB97M-V": {"set_by": "the products' parting", "ΔH_kJ_per_mol": 67, "log10_of_the_prefactor_of_exp(−ΔH/RT)_per_s": 17.7}}, "300 °C": {"log10_of_the_rate_per_s": {"ωB97M-V": 11.6, "PBE0-D3(BJ)": 12.5, "r²SCAN-D4": 12.4, "ωB97M(2)": 11.1, "CCSD(T)": 11.3}, "spread_across_methods_in_powers_of_ten": 1.4, "in_ωB97M-V": {"set_by": "the products' parting", "ΔH_kJ_per_mol": 66, "log10_of_the_prefactor_of_exp(−ΔH/RT)_per_s": 17.6}}, "400 °C": {"log10_of_the_rate_per_s": {"ωB97M-V": 12.5, "PBE0-D3(BJ)": 13.1, "r²SCAN-D4": 13.1, "ωB97M(2)": 12.1, "CCSD(T)": 12.3}, "spread_across_methods_in_powers_of_ten": 1.0, "at the cap that kT/h sets": ["PBE0-D3(BJ)", "r²SCAN-D4"], "in_ωB97M-V": {"set_by": "the products' parting", "ΔH_kJ_per_mol": 64, "log10_of_the_prefactor_of_exp(−ΔH/RT)_per_s": 17.5}}}, "species": [{"species": "WOCl4(OMe2)", "name": "tetrachloro(dimethyl ether)oxotungsten", "formula": "C2H6Cl4O2W", "spin": "singlet", "starts_relaxed": {"by the learned potential": 40, "by DFT, until clearly higher": 1}, "in_PBE0-D3(BJ)": {"bonds_to_the_centre": [{"ligand": "O", "count": 1, "distances_Å": {"W–O": 1.664}, "bond_order": 2.02, "relaxed_force_constant_N_per_m": 1007, "ligand's_intrinsic_charge_e": -0.39}, {"ligand": "Cl", "count": 4, "distances_Å": {"W–Cl": 2.299}, "bond_order": 0.84, "relaxed_force_constant_N_per_m": 218, "ligand's_intrinsic_charge_e": -0.31}, {"ligand": "OMe2", "count": 1, "distances_Å": {"W–O": 2.441}, "bond_order": 0.17, "relaxed_force_constant_N_per_m": 44, "ligand's_intrinsic_charge_e": 0.1}], "angles_degrees": {"Cl–W–Cl": [88, 89, 162], "Cl–W–O": [80, 82, 99], "O–W–O": [179]}, "centre's_charge_e": {"intrinsic": 1.55, "Bader": 2.73}, "dipole_moment_D": 4.47, "highest_filled_level_eV": -8.58, "orbital_gap_eV": 4.13, "zero_point_energy_kJ_per_mol": 239.9, "entropy_at_298_K_J_per_mol_K": 492, "strongest_harmonic_infrared_bands_[cm⁻¹,km/mol]": [[369, 307], [945, 118], [1085, 106], [1114, 51], [3043, 71]], "atoms_Å": "W 0.000 0.000 0.000; O 1.217 0.741 -0.860; Cl -1.079 -1.045 -1.741; Cl -1.572 1.681 -0.095; Cl 1.059 -1.986 0.473; Cl 0.552 0.745 2.108; C -3.156 -0.947 0.939; O -1.779 -1.124 1.238; C -1.599 -1.638 2.550; H -3.584 -0.167 1.573; H -3.683 -1.890 1.103; H -3.240 -0.659 -0.104; H -0.543 -1.849 2.687; H -1.928 -0.906 3.292; H -2.174 -2.560 2.656"}}, {"species": "WOCl4", "name": "tetrachlorooxotungsten", "formula": "Cl4OW", "spin": "singlet", "starts_relaxed": {"by the learned potential": 16, "by DFT, until clearly higher": 3}, "in_PBE0-D3(BJ)": {"bonds_to_the_centre": [{"ligand": "O", "count": 1, "distances_Å": {"W–O": 1.662}, "bond_order": 1.98, "relaxed_force_constant_N_per_m": 1019, "ligand's_intrinsic_charge_e": -0.4}, {"ligand": "Cl", "count": 4, "distances_Å": {"W–Cl": 2.281}, "bond_order": 0.89, "relaxed_force_constant_N_per_m": 235, "ligand's_intrinsic_charge_e": -0.28}], "angles_degrees": {"Cl–W–Cl": [87, 152], "Cl–W–O": [104]}, "centre's_charge_e": {"intrinsic": 1.54, "Bader": 2.67}, "dipole_moment_D": 0.58, "highest_filled_level_eV": -8.94, "orbital_gap_eV": 4.01, "zero_point_energy_kJ_per_mol": 23.2, "entropy_at_298_K_J_per_mol_K": 383, "strongest_harmonic_infrared_bands_[cm⁻¹,km/mol]": [[154, 31], [264, 3], [391, 299], [411, 6], [1092, 89]], "atoms_Å": "W 0.000 0.000 0.000; O -0.677 -0.722 1.335; Cl -1.793 0.533 -1.306; Cl 0.365 -1.734 -1.436; Cl 2.242 -0.050 0.422; Cl 0.086 2.213 0.551"}}, {"species": "Me2O", "name": "dimethyl ether", "formula": "C2H6O", "smiles": "COC", "spin": "singlet"}], "run_times": ["search over shapes, conformers and spins, with the learned potential OrbMol-v2, 3 runs (6 to 15 atoms): 13 to 108 s each on 4 vCPUs (AMD EPYC).", "PBE0-D3(BJ) relaxations and vibrations, in the DFT code (15 atoms): 503 s on 8 vCPUs (AMD EPYC).", "single points in four functionals, with PBE0's charges and bond orders, in the DFT code (15 atoms): 243 s on 8 vCPUs (AMD EPYC).", "PBE0-D3(BJ) relaxations and vibrations, in the DFT code, 2 runs (6 to 9 atoms): 11 to 598 s each on 4 vCPUs (AMD EPYC).", "single points in four functionals, with PBE0's charges and bond orders, in the DFT code, 2 runs (6 to 9 atoms): 22 to 90 s each on 4 vCPUs (AMD EPYC).", "PBE0 single points without and with spin–orbit coupling, in the DFT code (15 atoms): 26 s on 8 vCPUs (AMD EPYC).", "CCSD(T) in a triple-zeta basis, and MP2 in a quadruple-zeta one, in the DFT code (15 atoms): 566 s on 32 vCPUs (AMD EPYC).", "PBE0 single points without and with spin–orbit coupling, in the DFT code, 2 runs (6 to 9 atoms): 4 to 12 s each on 4 vCPUs (AMD EPYC).", "CCSD(T) in a triple-zeta basis, and MP2 in a quadruple-zeta one, in the DFT code (6 atoms): 43 s on 16 vCPUs (AMD EPYC).", "CCSD(T) in a triple-zeta basis, and MP2 in a quadruple-zeta one, in the DFT code (9 atoms): 9 s on 8 vCPUs (AMD EPYC).", "PBE0-D3(BJ) single points of the two unrelaxed fragments, in the DFT code (6 atoms): 20 s on 8 vCPUs (AMD EPYC)."]}